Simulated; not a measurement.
{"formula": "BaZnAsF", "space_group": "P4/nmm", "property": "point defect", "of": {"defect": "Li on Zn's site"}, "method": {"name": "HSE06 supercell at one k-point, with the atoms held where r²SCAN left them after a search in PBEsol, and corrected for its size", "program": "VASP 6.6.1, with our DFT code for the band gap and the permittivities, and pydefect 0.10.1 for the correction"}, "notes": ["Charges from +1 to −1 were calculated, in a supercell of 48 atoms whose images lie 9.5 Å apart. There, at one mean-value k-point, away from Γ, VASP relaxed eight defect structures with PBEsol, and then, with r²SCAN, the best at each charge that the defect held. A relaxation stops, often at its first step in the second functional, once it is predicted to gain under 4 meV more in the first or 8 meV in the second, and that gain is counted. One that runs out of steps may have up to 50 meV left. The size correction (after Kumagai and Oba) uses a static permittivity of 13.5 to 17.8 by axis.", "Only the nearest neighbours are listed, so longer bonds may be left out.", "A shallow level's depth isn't the hybrid's own, since the model takes its mass and permittivity from the study in r²SCAN."], "caution": "Some of these results are doubtful; see the notes after them.", "structure": {"origin_choice": 2, "cell": {"a": 4.234, "c": 9.566}, "sites": [["Ba", "2c", 0.25, 0.25, 0.3366], ["Zn", "2a", 0.75, 0.25, 0], ["As", "2c", 0.25, 0.25, 0.8455], ["F", "2b", 0.75, 0.25, 0.5]], "relaxed_in": "r²SCAN", "starting_structure": "a calculated one from the Materials Project"}, "values": {"host_band_gap_eV": 1.01, "stable_charges": [0, -1], "transition_levels": [{"charges": "0/-1", "above_valence_band_eV": 0.04, "below_conduction_band_eV": 0.97, "kind": "shallow acceptor"}]}, "ground_state": {"method": "r²SCAN", "program": "our DFT code", "energy_above_hull_meV_per_atom": 0, "magnetic_order": "none"}, "notes_on_the_results": {"notes": ["VASP then ran HSE06 on two of the defect's structures and on the perfect cell, with the atoms held. Those are the states that were stable in r²SCAN or might become so, and the hybrid hasn't tested any other charge. The valence-band top is the perfect cell's highest level, moved by r²SCAN's step from its k-point to the true top, and the gap of 1.0 eV is HSE06's by our DFT code.", "As the Fermi level rises through the gap, the defect's charge goes from 0 to −1. (0/−1) is shallow: no deeper state of its hole was found, and a hydrogen-like model with a calculated band mass of 0.74 free-electron masses binds it by roughly 0.038 eV. No positive state was found to be stable in the gap.", "Counting from the valence-band top, the study from r²SCAN's energies, in the same gap, has (0/−1) shallow, about 0.038 eV from the valence-band top by a hydrogen-like model.", "At a charge of −1, it has 4 As at 2.63 Å and 4 Zn at 2.91 Å, where Zn had 4 As at 2.58 Å and 4 Zn at 2.99 Å.", "In HSE06 some of the charge is in a band at a charge of 0, so that state is left out.", "These further numbers aren't settled. A state at a charge of 0 isn't counted, since some of the charge is in a band. If it is counted, then by HSE06's own states, at 0 and −1, (0/−1) lies 0.15 eV above the valence-band top. The energy of so spread a hole depends on the cell. At its one k-point, the perfect crystal's highest filled level lies 0.16 eV below the valence-band top, and the hole gains up to 0.13 eV by exchange with itself.", "The remaining notes are on the crystal's structure and ground state.", "At its size, the gap in r²SCAN is typically 20 to 40% too narrow, by our tests, and can be under half the real one."], "on_the_method": {"known_error": "Only two deep acceptors' levels were checked, which were 0.06 and 0.13 eV deeper than measured."}}, "run_times": {"this_property": ["Our DFT code, r²SCAN single point (8 atoms, 64 k-points): 8 s on 4 vCPUs (AMD EPYC).", "Our DFT code, HSE06 single point (8 atoms, 147 k-points): 38 s on 16 vCPUs (AMD EPYC).", "Our DFT code, r²SCAN single point with band energies (8 atoms, 147 k-points, bands at 4 k-points): 7 s on 4 vCPUs (AMD EPYC).", "Our DFT code, r²SCAN DFPT Γ-point phonons, permittivity and Born charges with their ground state (8 atoms, 256 k-points, further k-points of its own for the field's response): 78 s on 16 vCPUs (AMD EPYC).", "pydefect, finite-size charge corrections, 8 runs: 2 s each on 4 vCPUs, summing to 16 s.", "Its runs, timed or not, include those on the perfect crystal, and the semilocal search for the defect's structures."]}}